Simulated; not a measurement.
{"formula": "MnZrNbO6", "space_group": "P4_2nm", "property": "band gap", "method": {"name": "HSE06, without phonons or spin–orbit coupling", "program": "dft", "known_error": "In our tests on 44 magnetic insulators of 3d metals, HSE06 missed the measured gap, mostly an edge of absorption, by 0.7 eV on average, and was usually too wide."}, "notes": ["Whether the gap is direct is judged in the zone of the magnetic cell, which is twice as large as the crystal's primitive cell and folds its bands.", "Excitations within a partly filled d shell can absorb light far below this gap.", "The remaining notes are on the crystal's structure and ground state.", "r²SCAN+U can choose the wrong magnetic order, or give one to a crystal that really has none."], "values": {"band_gap_eV": 2.87, "gap_type": "indirect, but nearly direct", "least_direct_gap_eV": 2.89, "sizes_of_the_largest_moments_within_atomic_spheres_μB": {"Mn": 3.38}}, "structure": {"cell": {"a": 4.797, "c": 9.214}, "sites": [["Mn", "2a", 0, 0, 0], ["Zr", "2a", 0, 0, 0.3322], ["Nb", "2a", 0, 0, 0.6651], ["O", "4c", 0.1869, 0.1869, 0.8386], ["O", "4c", 0.1896, 0.1896, 0.5119], ["O", "4c", 0.1986, 0.1986, 0.1613]], "relaxed_in": "r²SCAN+U (U = 1.7 eV on Mn)", "starting_structure": "a calculated one from the Alexandria database"}, "ground_state": {"method": "r²SCAN+U", "program": "dft", "energy_above_hull_meV_per_atom": 55, "band_gap_eV": 1.4, "magnetic_order": "antiferromagnetic"}, "run_times": {"this_property": ["HSE06 single point with band energies (36 atoms, 45 k-points, bands at 10 k-points, spin-polarised): 2.2 min on 32 vCPUs (AMD EPYC)."]}}